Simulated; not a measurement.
{"formula": "RbTbS2", "space_group": "R-3m", "property": "refractive index and optical absorption", "method": {"name": "r²SCAN+rVV10 by independent particles, moved to HSE06's gap, without excitons, local fields, phonons or spin–orbit coupling", "program": "our DFT code"}, "notes": ["The 4f electrons of Tb are held in the core, so every transition from or to them is missing, and the real crystal can absorb light below these onsets.", "The onsets share the error of HSE06's gap. In our tests on six semiconductors with 4f electrons in the core, HSE06's gap was narrower than the measured one, mostly an edge of absorption, by 0.35 eV on average and by up to 0.6.", "Coordinates of k are in the reciprocal axes of the conventional cell.", "The remaining notes are on the crystal's structure and ground state.", "Tb is calculated as trivalent, with its 4f electrons held in the core, so their moment and levels are left out. Its PAW file is pslibrary's, regenerated with an added f projector that was set by agreement with VASP.", "The gap in r²SCAN+rVV10 is usually too narrow, but the 4f levels that are left out, above all Pr's and Tb's, can really lie inside a wide gap, and make the real one narrower still."], "values": {"refractive_index_at_long_wavelengths": 2.15, "electronic_permittivity": 4.62, "refractive_index_at_589_nm": 2.24, "refractive_index_at_589_nm_by_polarisation": {"across c": 2.28, "along c": 2.17}, "birefringence_at_long_wavelengths": 0.088, "birefringence_at_589_nm": 0.111, "abbe_number": 16, "onset_of_direct_absorption_at_1_per_μm_eV": 3.87, "onset_above_band_gap_eV": 0.69, "onset_of_direct_absorption_at_10_per_μm_eV": 3.93, "direct_absorption_at_589_nm_per_μm": 0, "efficiency_of_an_ideal_solar_cell_0.5_μm_thick_by_direct_absorption_percent": 0.1}, "structure": {"cell": {"a": 4.058, "c": 22.838}, "sites": [["Rb", "3a", 0, 0, 0], ["Tb", "3b", 0, 0, 0.5], ["S", "6c", 0, 0, 0.2315]], "relaxed_in": "r²SCAN+rVV10", "starting_structure": "a measured one from the Crystallography Open Database"}, "ground_state": {"method": "r²SCAN+rVV10", "program": "our DFT code", "energy_above_hull_meV_per_atom": 0, "magnetic_order_without_4f_moments": "none"}, "notes_on_the_results": {"notes": ["Every transition is moved up by 0.66 eV, which makes the least direct gap 3.87 eV, as in HSE06. The band gap in HSE06 is 3.17 eV, and without phonons nothing is absorbed between the two.", "The transition across r²SCAN+rVV10's least direct gap, at the zone-boundary point k = (0, 0.5, 1), is allowed: its Kane energy 2|p|²/m is 3.42 eV, as a mean over polarisations (3.7 across c and 2.9 along c). That is summed over the 2 transitions within about 0.03 eV of the lowest.", "Up to 11 eV, the mean ε₂, smoothed, has peaks of 6.6 at 4.7 eV, 7.4 at 7.1 eV and 3.6 at 10.0 eV.", "Sunlight (AM1.5G) offers 1.1 mA/cm² above the band gap of 3.17 eV, of which a film 500 nm thick on a mirror, with no reflection at its front, absorbs 0.0 by direct transitions. With only the radiative loss of a perfect absorber with that gap, a film's efficiency would be 0.1%. With so indirect a gap a real film also absorbs with a phonon's help, as silicon does, and could be far more efficient."], "on_the_method": {"known_error": "We have no test with 4f electrons held in the core, and in our tests on 54 other crystals with direct gaps over 1.2 eV, it missed the refractive index measured below the gap by 3% on average."}}, "run_times": {"this_property": ["Our DFT code, HSE06 single point with band energies (4 atoms, 100 k-points, bands at 2 k-points): 22 s on 16 vCPUs (AMD EPYC).", "Our DFT code, r²SCAN+rVV10 single point with independent-particle optics, 2 runs (4 atoms, 196 k-points): 9 s (1 k-point for the optics, 15 empty bands) and 34 s (26 empty bands) on 4 vCPUs (AMD EPYC).", "Together these used 8.7 vCPU-minutes."]}}